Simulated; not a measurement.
{"formula": "Li4UPu3Se8", "space_group": "R-3m", "property": "electric field gradients and quadrupole couplings", "method": {"name": "r²SCAN", "program": "dft", "known_error": "In our tests on 74 crystals, none a known magnet or with a U, 83 quadrupole couplings lay typically 10% from the measured ones, but small ones can be far off, and in four salts with nearly degenerate d orbitals Fe's Mössbauer splittings were mostly 1.6 to 3 times too large."}, "notes": ["The gradients are for atoms at rest. Vzz is the tensor's principal value of largest size. A coupling is the size of eQVzz/h, for the isotope's tabulated quadrupole moment Q (Stone, IAEA, INDC(NDS)-0833, 2021). A site's number counts its element's sites in the structure's order.", "Spin–orbit coupling is left out, which can move the gradients at and beside U and Pu. In our tests it moved some heavy elements' by next to nothing, and Bi's in Bi₂Se₃ by over half.", "The gradients are those of the magnetic state, whose order, uneven filling of the orbitals or slight distortion can give a site a gradient or an asymmetry that the structure's symmetry forbids. Where it makes a site's atoms differ, the largest is given. An NQR line leaves out the hyperfine field of that order, which would split it.", "The remaining notes are on the crystal's structure and ground state.", "A partly filled 5f shell has several states in r²SCAN, and a calculation can end in one that is up to 0.1 eV per atom above the lowest, with another gap and another ranking of the magnetic orders.", "The ground state's moments on uranium and plutonium are the spins alone, without the orbital moments that spin–orbit coupling brings. The real moments on uranium and plutonium, and their order, may be quite different, or they may vanish.", "r²SCAN puts the filled 5f levels of uranium and plutonium too high and the empty ones too low, which can close a gap, and then makes its magnetic order unreliable.", "r²SCAN can give a metal moments that are too large, or that the real one lacks, and can choose the wrong order."], "caution": "Some of these results are doubtful; see the notes after them.", "values": {"sites": {"Li1": {"Vzz_1e21_V_per_m2": 0.02}, "Li2": {"Vzz_1e21_V_per_m2": 0.02}, "U": {"Vzz_1e21_V_per_m2": null}, "Pu": {"Vzz_1e21_V_per_m2": null}, "Se1": {"Vzz_1e21_V_per_m2": -0.57, "asymmetry": 0.0}, "Se2": {"Vzz_1e21_V_per_m2": 0.62, "asymmetry": 0.86}}}, "structure": {"cell": {"a": 8.354, "c": 19.429}, "sites": [["Li", "3a", 0, 0, 0], ["Li", "9e", 0.5, 0, 0], ["U", "3b", 0, 0, 0.5], ["Pu", "9d", 0.5, 0, 0.5], ["Se", "6c", 0, 0, 0.2514], ["Se", "18h", 0.1658, 0.8342, 0.5855]], "relaxed_in": "r²SCAN", "starting_structure": "a calculated one from the Alexandria database"}, "ground_state": {"method": "r²SCAN", "program": "dft", "energy_above_hull_meV_per_atom": 0, "magnetic_order": "ferromagnetic", "kind_of_order_is_decided_in_this_method": false}, "notes_on_the_results": {"notes": ["In 10²¹ V/m², Vzz comes out as +4.42 (asymmetry 0.00) at U and +10.2 (asymmetry 0.49) at Pu. That isn't given as a value, since the f shell may be partly filled, and this calculation can't be relied on for which of its orbitals are filled.", "At Se1 and Se2, a coarser mesh of k-points may change the gradient by up to a quarter, or by 0.04 × 10²¹ V/m² where it is small.", "At Li1 the asymmetry comes out as 0.00, with Vzz along c, and 7Li's coupling and highest NQR line as 0.015 and 0.007 MHz. Only Vzz is given as a value, and it shows only that the gradient is near zero, since in a metal so small a one may be mostly the k-mesh's noise.", "At Li2 the asymmetry comes out as 0.19, with Vzz along c, and 7Li's coupling and highest NQR line as 0.016 and 0.008 MHz. Only Vzz is given as a value, and it shows only that the gradient is near zero, since in a metal so small a one may be mostly the k-mesh's noise.", "Where the asymmetry is near 1, Vzz's sign and axis say little.", "The remaining notes are on the crystal's structure and ground state.", "The magnetic order is undecided, since the runs disagree on how the lowest states rank.", "Spin–orbit coupling takes the ground state's density of states at the Fermi level from 0.31 to 0.15 per eV per atom."]}, "run_times": {"this_property": ["r²SCAN single point with electric field gradients, 2 runs (16 atoms, spin-polarised): 2.0 min (6×6×6 k-mesh) and 3.8 min (8×8×8 k-mesh) on 16 vCPUs (Intel Xeon)."]}}